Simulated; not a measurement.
{"property": "capture of carriers at a defect's level", "host": "monoclinic HfO₂", "formula": "HfO2", "space_group": "P2_1/c", "defect": "C on a site of O next to Nb on a site of Hf", "symbol": "C_O–Nb_Hf", "level": "(-2/-3)", "lies_on": "site 1 of O's 2 kinds (4 Hf at a mean 2.20 Å in the crystal)", "method": "Every value is calculated by DFT, and not measured, in our plane-wave PAW DFT code. Each is under its method's name: the screened hybrid HSE06; DD-r²SCAN, which is r²SCAN with a share of 1/ε∞ = 0.22 of unscreened exact exchange; the middle-range hybrid HISS; or plain r²SCAN, whose gap is too narrow. The cell has 144 sites, on r²SCAN's lattice, with one mean-value k-point and smooth cutoffs centred on 510 eV (HSE06 and HISS) and 540 eV (DD-r²SCAN and r²SCAN). Each charge's start came from a search of many sites, shapes and spins in r²SCAN and HSE06, on an earlier build. HSE06 relaxed those starts. To find two states that a downhill path joins, one charge's structure is then given the other charge and relaxed. Each method relaxed both states at those spins, and followed each along the line through the minima, with closed shells kept unpolarised. Lower electronic states were searched for at both minima's structures, and not at the other points. The points take a looser SCF tolerance than the default, which moved a test's energy by under 0.2 meV. Where the carrier leaves its orbital on the defect, the difference of the two curves is extended as a straight line. Levels have Kumagai and Oba's correction (Phys. Rev. B 89, 195205), and count from that method's own band edges. The ions beyond the cell are added, as a second vibration that a point charge displaces, to the relaxation energies, Huang–Rhys factors, light, barriers and cross-sections. Cross-sections follow Alkauskas, Yan and Van de Walle (Phys. Rev. B 90, 075202), on each method's anharmonic curves. All take HSE06's electron–phonon coupling with the bands within 26 meV of the edge, uncorrected for the cell's charge, and a point charge's Sommerfeld factor at HSE06's harmonic mean mass. That analysis is by our own code. There is no spin–orbit coupling, dispersion term, vibrational entropy or narrowing of the gap by vibrations.", "lab_check": {"result": "This kind missed most of the marks that were set before it was compared with measurements. Only its levels passed. The figures are HSE06's, mostly for Si, Ge and GaN, and no gate oxide or silicon nitride was checked.", "levels": "Passed in HSE06 and DD-r²SCAN, and missed in the other two. 55 of 57 were found, and missed by 0.13 eV on average (10% of the gap), and by up to 0.67. DD-r²SCAN's missed by 0.13, HISS's by 0.18 and r²SCAN's by 0.28. Differences within a host missed by 0.14 eV, which is 90% of their mean size, though those over 0.2 eV had the right sign in 93% of pairs. The only three in oxides (Ga₂O₃ and ZnO) were all about 0.4 eV too shallow (34 to 71% of their depth). HSE06's gaps of GaN and AlN are 8% too narrow, and the other hybrids' 5 to 16% too wide. Oxides' gaps may be further off.", "relaxation_energies": "Missed. 20 were too large by 0.17 eV on average (53% of the measured mean), as an offset and not a factor, and the other hybrids' were larger still. In GaN about 0.07 eV of that comes from how the measured ones are defined. Changes within a host were good to 28%, and those over 0.1 eV had the right sign in 96% of pairs. Ten phonon energies were 37% too low, largely as they leave out the ions beyond the cell.", "light": "Missed. All 16 energies were too low, by 0.45 eV on average (17%; DD-r²SCAN's missed by 12% and HISS's by 11%) and by up to 1.3 in ZnO, though changes over 0.2 eV within a host all had the right sign. Ten widths in GaN were within 11% on average, but their order was unreliable.", "cross_sections": "Missed badly. 30 of 44 got a value. The 16 that release under three times their relaxation energy were off by a median factor of 10, and by up to 10⁵. The other 14 were off by a median factor of about 6,000, and by up to 10¹⁰ or more, nearly all too low, as were all 7 at attractive centres.", "barriers": "Missed. The cross-sections' own had a value for only 11, which missed by 0.02 eV on average, or as much as their size. Of the 16 classical barriers on the curves, 8 were under 0.1 eV, and the rest were 0.12 to 2.3 eV. So a high barrier or a small cross-section here doesn't show that the real capture is slow."}, "known_error": "A random sample, of 69 levels of 25 defects, was repeated in HSE06 in a cell about twice as large, at one k-point. In gaps over 2 eV the levels moved by 0.3% of the gap on average, the relaxation energies by 1.5% of their mean and the barriers by 5% of theirs. In narrower gaps those were 1.3%, 7% and 27%, the last mostly in a few cases. Cross-sections typically moved under twofold, but at worst by over 10⁵ (in Ge). By the later, fuller set of those repeats, about one in nine distances between the minima, and one in seven Huang–Rhys factors, moved by 10% or more. Searching 26 crossings in all coordinates changed their barriers by about 20% of their mean, and lowered 5 by over 0.1 eV. In a small cell, VASP's HSE06 repeated 172 sums of the two relaxation energies to 0.3% of their mean in the wider gaps, and to 0.5% in the narrower. In one more it ended in another electronic state, and was 55% higher. A barrier that rests on an extended curve is rough. Searching 61 defects again, with three times the random moves, found a lower state at 7 of their 183 stable charges (4%).", "definitions": "Q is the mass-weighted distance along the straight line from the higher charge's minimum (x = 0) to the lower's (x = 1). A charge's relaxation energy is its energy at the other's structure above its own minimum. Its phonon energy is from the cell's curvature along Q about that minimum, and its Huang–Rhys factor counts the phonons in its relaxation. A barrier on the curves is the least classical energy at which the two states meet, with the carrier at its band's edge. Tunnelling or a crossing off the line can make a real activation energy far lower, and a repulsive centre's field adds to it. Marcus's is (released − λ)²/4λ, for the mean relaxation energy λ, where the two are within twofold. A capture is inverted if it releases more than the final charge's relaxation energy. Light's energies are vertical ones, between the level and that band's edge. They're given where they lie in the gap and both charges keep the carrier on the defect, and don't show that it glows. A width is at half height, for a Gaussian. It takes one vibration along the line for all those in the cell, and so is narrower than they would give wherever soft and stiff ones both take part. A cross-section is for direct capture by many phonons alone, into one final structure, and is the coefficient over √(3kT/m), with the density-of-states mass. It leaves out capture through excited or hydrogen-like states, other vibrations, Auger capture and light, so a real one can be far larger. The carrier is taken to be in its band, though many oxides trap holes by themselves. A host's atom between the sites, with an empty site beside it, has sometimes just swung aside by about 1 Å, with its bonds whole. A small v is a vacancy.", "notes_with_values_in_HSE06_unless_they_name_another_method": ["In this host HSE06 traps a hole with no defect, about 0.11 eV from its band's edge. So a defect binds one only by as much as its level is deeper than that.", "Some of these results are doubtful; see the notes after them."], "band_gap_eV": {"HSE06": 5.72, "DD-r²SCAN": 6.58, "HISS": 6.58, "r²SCAN": 4.59}, "level_above_valence_band_eV": {"HSE06": 5.62, "DD-r²SCAN": 6.02, "HISS": 6.23, "r²SCAN": 4.79}, "distance_between_the_minima_u½Å": {"HSE06": 1.67, "DD-r²SCAN": 1.78, "HISS": 1.78, "r²SCAN": 1.56}, "longest_move_of_an_atom_Å": {"HSE06": 0.09, "DD-r²SCAN": 0.1, "HISS": 0.1, "r²SCAN": 0.08}, "part_of_each_relaxation_energy_from_ions_beyond_the_cell_eV": 0.28, "states": [{"charge": -2, "net_spin_μB": 1, "structure_in_HSE06": "One C lies on a 4-fold site of O, with 1 Nb at 1.99 Å, 3 Hf at 2.16 to 2.20 Å and 4 O at 2.67 to 2.73 Å. One Nb lies on a 7-fold site of Hf, with 1 C at 1.99 Å and 6 O at 2.10 to 2.37 Å. Those two atoms are 1.99 Å apart.", "relaxation_energy_eV": {"HSE06": 0.8, "DD-r²SCAN": 0.85, "HISS": 0.91, "r²SCAN": 0.69}, "phonon_energy_meV": {"HSE06": 40, "DD-r²SCAN": 40, "HISS": 42, "r²SCAN": 37}, "Huang_Rhys_factor": {"HSE06": 16.0, "DD-r²SCAN": 18.0, "HISS": 18.0, "r²SCAN": 14.0}}, {"charge": -3, "net_spin_μB": 2, "structure_in_HSE06": "One C lies on a 4-fold site of O, with 3 Hf at 2.08 to 2.14 Å, 1 Nb at 2.13 Å and 1 O at 2.66 Å. One Nb lies on a 7-fold site of Hf, with 1 C at 2.13 Å and 6 O at 2.13 to 2.32 Å. Those two atoms are 2.13 Å apart.", "relaxation_is_a_rough_one_from_an_extended_curve_in": "r²SCAN", "relaxation_energy_eV": {"HSE06": 0.75, "DD-r²SCAN": 0.84, "HISS": 0.9, "r²SCAN": 0.6}, "phonon_energy_meV": {"HSE06": 38, "DD-r²SCAN": 39, "HISS": 41, "r²SCAN": 35}, "Huang_Rhys_factor": {"HSE06": 15.0, "DD-r²SCAN": 18.0, "HISS": 19.0, "r²SCAN": 12.0}}], "electron_capture": {"reaction": "C_O–Nb_Hf(-2) + e⁻ → C_O–Nb_Hf(-3)", "centre": "repulsive", "energy_released_eV": {"HSE06": 0.1, "DD-r²SCAN": 0.56, "HISS": 0.34, "r²SCAN": -0.21}, "barrier_on_the_curves_eV": {"DD-r²SCAN": 0.02, "HISS": 0.09}, "Marcus's_barrier_eV": {"HSE06": 0.14, "DD-r²SCAN": 0.02, "HISS": 0.09, "r²SCAN": 0.28}, "absorbed_light_that_frees_the_carrier_eV": {"HSE06": 0.9, "DD-r²SCAN": 1.42, "HISS": 1.25, "r²SCAN": 0.48}, "doubts_on_the_cross_section": "With the coupling at C_O–Nb_Hf(-2) instead, HSE06 gives 9e-20 cm².", "direct_multiphonon_cross_section_at_300_K_cm²": {"HSE06": 3e-21, "DD-r²SCAN": 4.2e-19, "HISS": 3.3e-20, "r²SCAN": 4.1e-24}, "its_range_among_the_hybrids_in_decades": 2.1, "in_HSE06": {"coupling_eV_per_u½Å": 0.026, "coupling_taken_at": "C_O–Nb_Hf(-3)", "Sommerfeld_factor_at_300_K": 0.00016, "coefficient_at_300_K_cm³_per_s": 2.8e-14, "cross_section_cm²": {"150 K": 2.7e-23, "450 K": 3.3e-20}, "its_activation_energy_near_300_K_eV": 0.17}}, "hole_capture": {"reaction": "C_O–Nb_Hf(-3) + h⁺ → C_O–Nb_Hf(-2)", "centre": "attractive", "energy_released_eV": {"HSE06": 5.62, "DD-r²SCAN": 6.02, "HISS": 6.23, "r²SCAN": 4.79}, "barrier_on_the_curves_eV": {"HSE06": "over 2.5", "DD-r²SCAN": "over 2.5", "HISS": "over 2.5", "r²SCAN": "over 2.5"}, "Marcus's_barrier_eV": {"HSE06": "over 2.5", "DD-r²SCAN": "over 2.5", "HISS": "over 2.5", "r²SCAN": "over 2.5"}, "emitted_light_eV": {"HSE06": 4.82, "DD-r²SCAN": 5.16, "HISS": 5.33, "r²SCAN": 4.11}, "its_width_at_0_K_eV": {"HSE06": 0.49, "DD-r²SCAN": 0.5, "HISS": 0.51, "r²SCAN": 0.47}, "doubts_on_the_cross_section": "In HSE06 the capture releases over three times its relaxation energy, where one vibration gives far too little, and other routes usually take over. An attractive centre often captures much faster through its hydrogen-like states.", "direct_multiphonon_cross_section_at_300_K_cm²": {"HSE06": "under 1e-24", "DD-r²SCAN": "under 1e-24", "HISS": "under 1e-24", "r²SCAN": "under 1e-24"}, "in_HSE06": {"coupling_eV_per_u½Å": 0.01, "coupling_taken_at": "C_O–Nb_Hf(-2)", "Sommerfeld_factor_at_300_K": 45.0}}, "agreement_between_methods": {"the_level_lies": {"in the gap's upper half": "HSE06, DD-r²SCAN and HISS", "outside the gap": "r²SCAN"}, "the_lower_barrier_on_the_curves_is": {"the electron's": "HSE06, DD-r²SCAN, HISS and r²SCAN"}, "the_electron's_capture_is": {"not inverted": "HSE06, DD-r²SCAN, HISS and r²SCAN"}, "the_hole's_capture_is": {"inverted": "HSE06, DD-r²SCAN, HISS and r²SCAN"}, "range_of_λ_among_the_hybrids_as_percent_of_its_mean": 16}, "atoms_in_HSE06": {"orbital_that_takes_the_carrier": "By Löwdin's projections at x = 0.5 and one k-point, which can make like atoms differ, it has 61% on Nb1 (mostly d), 6% on Hf1 (mostly d), 6% on C1 (mostly p) and 5% on Hf2 (mostly d), and 2% on the half of the atoms that is furthest from the defect.", "bonds_and_near_distances_that_change_most_Å_from_-2_to_-3": ["C1–Nb1 1.987 → 2.130", "Hf2–C1 2.174 → 2.076", "O1–Nb1 2.101 → 2.175", "Hf2–O9 2.145 → 2.205", "Hf3–C1 2.198 → 2.141", "O5–Nb1 2.238 → 2.290"], "columns": "atom | place at x = 0, in Å from the defect's middle | move to x = 1, in Å | moments at x = 0 and 1, in μB | Bader charges likewise", "nearest_atoms": ["C1 | -0.26 -0.67 -0.68 | -0.02 -0.06 -0.05 | 0.00 0.05 | -1.85 -1.89", "Nb1 | 0.26 0.67 0.68 | -0.04 0.08 0.03 | 0.75 1.36 | 2.31 2.02", "O1 | 2.06 -0.36 1.02 | -0.01 -0.02 0.01 | 0.02 0.02 | -1.34 -1.34", "O2 | 1.48 2.23 -0.02 | 0.03 0.04 -0.01 | 0.03 0.05 | -1.35 -1.35", "Hf1 | -1.84 -1.79 0.27 | 0.01 0.02 -0.01 | 0.00 0.05 | 2.63 2.58", "Hf2 | 0.71 -2.22 -1.86 | -0.03 0.02 0.02 | 0.02 0.06 | 2.66 2.58", "Hf3 | -1.42 0.30 -2.28 | 0.02 -0.03 0.01 | 0.01 0.03 | 2.64 2.60", "O3 | -1.29 1.87 1.73 | -0.07 0.02 0.06 | 0.03 0.04 | -1.40 -1.41", "O4 | 1.04 1.36 2.65 | 0.03 0.06 0.00 | 0.00 0.02 | -1.35 -1.35", "O5 | -0.79 -0.81 1.99 | -0.03 -0.02 0.01 | 0.02 0.03 | -1.38 -1.39", "O6 | -0.90 1.91 -0.97 | -0.01 0.00 0.02 | 0.01 0.03 | -1.39 -1.40", "O7 | -2.72 -1.15 -1.59 | -0.05 0.03 0.01 | 0.00 0.00 | -1.36 -1.36", "O8 | 0.12 -0.82 -3.39 | 0.01 0.00 -0.05 | 0.00 0.01 | -1.41 -1.41", "O9 | 1.92 -3.82 -2.62 | 0.01 -0.01 -0.01 | 0.00 0.00 | -1.37 -1.36"]}, "curves_in_HSE06": {"columns": "x | Q in u½Å | the cell's energy in eV above its own minimum, of C_O–Nb_Hf(-2) | of C_O–Nb_Hf(-3). Brackets mark a point that the curve leaves out, as one charge's electrons are changing their state there or before it, and a dash one that wasn't obtained.", "points": ["-2.16 | -3.61 | 2.455 | –", "-1.59 | -2.65 | 1.400 | –", "-1.05 | -1.76 | 0.608 | –", "-0.52 | -0.87 | 0.145 | (0.737)", "0.00 | 0.00 | 0.000 | 0.463", "0.25 | 0.42 | 0.033 | 0.267", "0.50 | 0.84 | 0.130 | 0.120", "0.75 | 1.25 | 0.290 | 0.030", "1.00 | 1.67 | 0.511 | 0.000", "1.54 | 2.57 | 1.191 | 0.144", "2.10 | 3.50 | 2.191 | 0.603", "2.66 | 4.45 | 3.509 | 1.403", "3.26 | 5.44 | 5.213 | 2.604"]}, "host_crystal": {"primitive_cell_Å": ["5.1136 0.0000 -0.0068", "0.0000 5.1816 0.0000", "-0.8647 0.0000 5.2237"], "supercell_matrix": [[-1, 2, -1], [1, 2, 1], [2, -1, -1]], "nearest_image_Å": 12.4, "means_over_directions_in_r²SCAN": {"optical_permittivity": 4.55, "static_permittivity": 17.6, "mean_longitudinal_optical_phonon_meV": 83}, "masses_of_one_band_and_valley_in_HSE06": {"electron": {"density_of_states": 1.6, "harmonic_mean": 1.3}, "hole": {"density_of_states": 3.1, "harmonic_mean": 2.7}}}, "notes_on_the_results": {"notes_with_values_in_HSE06_unless_they_name_another_method": ["This C_O–Nb_Hf(-3) lies 0.12 eV above the lowest that was found at that charge, and so is metastable. The level between the two charges' lowest states is at 5.50 eV from the valence band's edge.", "In the search for starts this pair at -3 lay above its separated parts at every Fermi level, so there it isn't bound, and would last only while they can't move.", "In r²SCAN the level lies outside the gap, so one of the two charges would give up its carrier to a band."]}, "run_times": ["HSE06 relaxation and search for lower electronic states in our DFT code, 4 runs (144 atoms): 35 to 54 s each on one H100.", "HSE06 in our DFT code: both charges' relaxations, the points of both curves, and the searches for lower electronic states (144 atoms): 340 s on one H100.", "HSE06 relaxation of the perfect supercell, and band edges in the primitive cell, in our DFT code (144 atoms): 19 s on one H200.", "HSE06 electron–phonon couplings with the band edges in our DFT code (144 atoms): 231 s on one H100.", "DD-r²SCAN in our DFT code: both charges' relaxations, the points of both curves, and the searches for lower electronic states (144 atoms): 433 s on one H100.", "DD-r²SCAN relaxation of the perfect supercell, and band edges in the primitive cell, in our DFT code (144 atoms): 17 s on one H200.", "HISS in our DFT code: both charges' relaxations, the points of both curves, and the searches for lower electronic states (144 atoms): 453 s on one H100.", "HISS relaxation of the perfect supercell, and band edges in the primitive cell, in our DFT code (144 atoms): 49 s on one H200.", "r²SCAN in our DFT code: both charges' relaxations, the points of both curves, and the searches for lower electronic states (144 atoms): 1,659 s on 32 vCPUs (Intel Xeon 6975P-C).", "r²SCAN relaxation of the perfect supercell, and band edges in the primitive cell, in our DFT code (144 atoms): 20 s on 32 vCPUs (AMD EPYC)."]}